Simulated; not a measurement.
{"formula": "TiMn4Al", "space_group": "F-43m", "property": "relaxed structure and formation energy", "method": {"name": "r²SCAN", "program": "dft", "known_error": "On magnetic metals in our tests, it missed measured formation enthalpies by 0.08 eV per atom and volumes by 2% on average. Its competing phases and elements may have used any of our builds. Put on one zero, their energies agreed within 0.13 meV per atom in nine of ten, but about one magnetic run in fifty ended in another state."}, "notes": ["A learned potential took the relaxation's first steps, and DFT finished it. No distortion of lower symmetry was looked for, except any that an order of spins or orbitals brings, so the crystal may be unstable against one.", "The hull is built from a list of measured and predicted phases of these elements, in the same method. Most of those were relaxed by a learned potential and then loosely by DFT, which in a few left the potential's cell as it was.", "In our tests the cohesive energies of 22 transition metals missed by 0.4 eV per atom on average, and a compound carries its elements' errors in proportion.", "The states at the Fermi level are averaged over about 0.1 eV.", "The formation energy is relative to ω-Ti (lower in r²SCAN than its usual form), antiferromagnetic δ-Mn (lower in r²SCAN than its usual form) and fcc Al.", "Our list of phases has no other structure of this formula, so none was compared.", "r²SCAN can give a metal moments that are too large, or that the real one lacks, and can choose the wrong order."], "caution": "Some of these results are doubtful; see the notes after them.", "structure": {"cell": {"a": 6.838}, "sites": [["Ti", "4a", 0, 0, 0], ["Mn", "16e", 0.6235, 0.6235, 0.6235], ["Al", "4c", 0.25, 0.25, 0.25]], "relaxed_in": "r²SCAN", "before_relaxation": {"source": "a calculated one from the Alexandria database", "space_group": "F-43m", "cell": {"a": 6.678}, "sites": [["Ti", "4a", 0, 0, 0], ["Mn", "16e", 0.6244, 0.6244, 0.6244], ["Al", "4c", 0.25, 0.25, 0.25]]}}, "values": {"formation_energy_eV_per_atom": -0.094, "energy_above_hull_meV_per_atom": 105, "cohesive_energy_eV_per_atom": 3.63, "band_gap_eV": 0.0, "states_at_fermi_level_per_eV_per_atom": 0.58, "unenhanced_sommerfeld_coefficient_mJ_per_K2_per_mol_of_atoms": 1.37, "density_g_per_cm3": 6.12, "volume_Å3_per_atom": 13.32, "magnetic_order": "antiferromagnetic", "kind_of_order_is_decided_in_this_method": true, "net_moment_μB_per_formula_unit": 0.0, "dimensions_of_bonding": 3, "is_polar": false, "nearest_neighbours_Å": {"Mn–Mn": 2.39, "Mn–Al": 2.83, "Ti–Mn": 2.84}, "neighbours": {"Ti": "12 Mn at 2.84 Å and 4 Al at 2.96 Å", "Mn": "6 Mn (3 at 2.39 and 3 at 2.45 Å), 3 Al at 2.83 Å and 3 Ti at 2.84 Å [icosahedron]", "Al": "12 Mn at 2.83 Å and 4 Ti at 2.96 Å"}, "lowest_mixture_of_other_formulas": [{"formula": "Mn2TiAl", "space_group": "Fm-3m", "share_of_atoms": 0.667, "formation_energy_eV_per_atom": -0.299, "structure_is_from": "the Materials Project"}, {"formula": "Mn", "share_of_atoms": 0.333}], "energy_above_that_mixture_meV_per_atom": 105}, "notes_on_the_results": {"notes": ["In its magnetic order, a distortion strains the crystal by up to 0.9% and shifts atoms by up to 0.03 Å, which is averaged out in the structure that is given."]}, "run_times": {"relaxation_and_ground_state": ["The learned potential PET-OMat, first guess at the structure, which DFT may not use (6 atoms): 8 s on 4 vCPUs (Intel Xeon).", "r²SCAN single point, 5 runs (6 atoms, spin-polarised): from 14 s (5×5×5 k-mesh) to 63 s (8×8×8 k-mesh, light settings) on 4 vCPUs, summing to 2.8 min.", "r²SCAN relaxation (6 atoms, 8×8×8 k-mesh, spin-polarised, 6 steps): 16 s on 4 vCPUs (Intel Xeon).", "r²SCAN relaxation, 3 runs (spin-polarised): from 9 s (6 atoms, 8×8×8 k-mesh, 7 steps) to 22 s (12 atoms, 256 k-points, 8 steps) on 16 vCPUs (AMD EPYC), summing to 45 s.", "r²SCAN single point, 24 runs: from 4 s (6 atoms, 432 k-points, light settings) to 28 s (12 atoms, 256 k-points, spin-polarised, light settings) on 4 vCPUs, summing to 4.9 min.", "r²SCAN single point, 3 runs (12 atoms, spin-polarised): from 7 s (216 k-points, light settings) to 13 s (500 k-points) on 16 vCPUs, summing to 32 s.", "r²SCAN single point with band energies (12 atoms, 500 k-points, bands at 149 k-points, spin-polarised): 26 s on 16 vCPUs (AMD EPYC).", "Together these used 60 vCPU-minutes."]}}